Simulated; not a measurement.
{"formula": "Li3Nb4O12", "space_group": "P1", "property": "orbital make-up of the electronic states", "method": {"name": "r²SCAN, with Löwdin's projections of the states", "program": "our DFT code", "known_error": "In our tests on 61 crystals, our DFT code and VASP agreed within 0.05 eV on a centre and 1 point on a share nine times in ten, but another choice of orbitals often changes a share by 10 to 60% of itself, and typically moves a centre by 0.1 eV, or by 0.3 for an early metal's d and 0.7 for a metal's p."}, "notes": ["Our DFT code projects the states on free atoms' orbitals, made orthogonal by Löwdin's method, and our own script averages over energy, so counts and shares are approximate.", "A shell's centre is the mean energy of the middle 80% of its filled states, over all its element's atoms, and its marks are the means around their 10% and 90% points. Its count includes its share of the bonds, so a formally empty shell has one too.", "What a shell has below the lowest energy that is counted, as in the 2s bands of N, O and F, is left out, so its count can be short.", "Energies are from the valence-band top, and states are counted down to −12 eV. A shell may have gaps between its marks, so its centre is a mean and needn't be a level. Weight in a distant band can pull a mark far out, and the centre too.", "The shares of the highest filled and the lowest empty state are means over any states that are degenerate with them. Those within 0.3 eV can differ, since a flatter band nearby can outweigh that state.", "The rest of the states lies in shells that aren't named, such as most elements' outer s, or in no orbital, as between the atoms. Most metals' empty p shells aren't projected on, so their neighbours' counts and shares take in part of that weight.", "The remaining notes are on the crystal's structure and ground state.", "Where the moments lie on non-metals, the gap in r²SCAN can be far narrower than a hybrid functional's.", "r²SCAN can choose the wrong magnetic order, or give one to a crystal that really has none."], "caution": "The crystal's structure or ground state is in some doubt; see the notes after the results.", "values": {"filled_shells": {"Nb 4d": {"electrons_per_atom": 2.5, "centre_eV": -3.36, "lower_mark_eV": -4.7, "upper_mark_eV": -1.4}, "O 2p": {"electrons_per_atom": 4.9, "centre_eV": -1.99, "lower_mark_eV": -4.2, "upper_mark_eV": -0.4}}, "shares_within_0.3_eV_of_the_valence_band_top_percent": {"O 2p": 97, "Nb 4d": 2, "the rest": 2}, "shares_within_0.3_eV_of_the_conduction_band_bottom_percent": {"O 2p": 91, "Nb 4d": 6, "the rest": 2}, "shares_of_the_highest_filled_state_percent": {"O 2p": 98, "Nb 4d": 1, "the rest": 1}, "shares_of_the_lowest_empty_state_percent": {"O 2p": 90, "Nb 4d": 7, "the rest": 2}}, "structure": {"cell": {"a": 5.143, "b": 5.173, "c": 9.713, "alpha": 75.17, "beta": 75.68, "gamma": 60.61}, "sites": [["Li", "1a", 0, 0, 0], ["Li", "1a", 0.2585, 0.2605, 0.241], ["Li", "1a", 0.7341, 0.7716, 0.742], ["Nb", "1a", 0.0667, 0.1507, 0.6737], ["Nb", "1a", 0.34, 0.3749, 0.9183], ["Nb", "1a", 0.6149, 0.6181, 0.1674], ["Nb", "1a", 0.8779, 0.8717, 0.404], ["O", "1a", 0.0701, 0.4904, 0.5645], ["O", "1a", 0.0905, 0.7402, 0.8201], ["O", "1a", 0.2408, 0.8651, 0.3079], ["O", "1a", 0.3357, 0.1062, 0.8184], ["O", "1a", 0.3515, 0.5953, 0.0679], ["O", "1a", 0.4883, 0.8896, 0.5726], ["O", "1a", 0.6011, 0.9837, 0.0634], ["O", "1a", 0.6084, 0.2311, 0.3081], ["O", "1a", 0.7255, 0.3588, 0.8178], ["O", "1a", 0.8617, 0.6032, 0.3104], ["O", "1a", 0.8645, 0.0647, 0.5706], ["O", "1a", 0.9879, 0.3522, 0.066]], "relaxed_in": "r²SCAN", "starting_structure": "a calculated one from the Alexandria database"}, "ground_state": {"method": "r²SCAN", "program": "our DFT code", "energy_above_hull_meV_per_atom": 87, "magnetic_order": "antiferromagnetic", "kind_of_order_is_decided_in_this_method": false}, "notes_on_the_results": {"notes": ["The remaining notes are on the crystal's structure and ground state.", "The crystal's relaxation began in space group R3 with 19 atoms in the primitive cell, and didn't keep that symmetry.", "Against the structure on which the magnetic orders were first compared, the lowest one's relaxation strains the crystal by up to 1.3% and shifts atoms by up to 0.19 Å."]}, "run_times": {"this_property": ["Our DFT code, r²SCAN single point with density of states (38 atoms, 96 k-points, 462-point k-mesh for the density of states, spin-polarised): 8.7 min on 16 vCPUs (AMD EPYC)."]}}